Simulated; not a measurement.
{"formula": "Sc2Ru4Al3", "space_group": "P-3m1", "property": "optical response and colour of a metal", "method": {"name": "r²SCAN", "program": "dft", "known_error": "In our tests on 21 metals, its reflectance near 633 nm missed the measured one by 4 percentage points in the median, but by 19 to 28 in copper, TiN and AuAl₂, and in an earlier test by 38 in VN."}, "notes": ["The spectrum is that of independent particles, without local fields or spin–orbit coupling. The free electrons' damping isn't calculated, but taken as 0.1 eV. The transitions between bands are smeared by 0.1 eV, and their lifetimes, which would smooth peaks and dips, are left out.", "A reflectance is a flat surface's at normal incidence, and the colour is that of its mirror reflection in daylight. They and ε are means over polarisations. The film is free-standing and has that mean ε, and the sunlight is AM1.5G. The sphere is far smaller than the wavelength, and a value for a range is a mean over photon energy. The dip is the lowest clear local minimum from 390 to 750 nm, and its place is only rough.", "The lowest plasmon is taken as the first energy at which ε₁ rises through zero with an ε₂ under 2, or under 5 if that zero is sharp. The strongest peak of energy loss can lie far higher. Over 8 eV ε₁ often grazes zero, so the plasmon can be many eV wide, and another zero could have counted. Its energy hasn't been tested against measurement."], "values": {"unscreened_plasma_energy_of_free_electrons_eV": 2.79, "polarisation_of_plasmon_and_onset": "none, as they are those of the mean ε", "lowest_plasmon_eV": 18.46, "interband_onset_eV": null, "reflectance_percent": {"450 nm": 46, "550 nm": 48, "633 nm": 56, "650 nm": 57}, "permittivity_at_633_nm": {"ε1": 1.7, "ε2": 25}, "dip_in_reflectance": {"wavelength_nm": 410, "reflectance_percent": 44}, "interband_ε2": {"0.5 eV": 47, "0.75 eV": 32, "1 eV": 16, "1.25 eV": 21, "1.5 eV": 31, "2 eV": 23, "3 eV": 14, "5 eV": 13}, "colour_CIELAB": {"L*": 76, "a*": 4, "b*": 4, "C*": 6}, "sunlight_absorbed_by_an_opaque_piece_percent": 47, "daylight_through_a_10_nm_film_percent": 24, "width_of_hyperbolic_range_eV": 0.0, "absorption_of_a_small_sphere_in_water_um2_per_um3": {"400 to 700 nm": 13, "700 to 1350 nm": 3.5}, "mean_interband_ε2_from_800_to_2500_nm": 26}, "structure": {"cell": {"a": 4.37, "c": 8.19}, "sites": [["Sc", "2d", "1/3", "2/3", 0.2136], ["Ru", "2c", 0, 0, 0.3501], ["Ru", "2d", "1/3", "2/3", 0.8916], ["Al", "1a", 0, 0, 0], ["Al", "2d", "1/3", "2/3", 0.58]], "relaxed_in": "r²SCAN", "starting_structure": "a calculated one from the Alexandria database"}, "ground_state": {"method": "r²SCAN", "program": "dft", "energy_above_hull_meV_per_atom": 35, "magnetic_order": "none"}, "notes_on_the_results": {"notes": ["The mean ε₁ first rises through zero at 0.59 eV, but with an ε₂ of 42 that is too damped to count as a plasmon. The lowest zero that is sharp, or has little loss, is the plasmon at 18.46 eV.", "Up to 8 eV, the mean ε₂ of the transitions between bands has a local peak of 33 at 1.6 eV. It is already over 1 at 0.3 eV, the lowest energy that is looked at, so no onset is given. A clear window, in which it stays under 1 just above the plasmon, is looked for only where the plasmon lies under 5 eV.", "The absorption of a small sphere of it in water has no strong, clear peak between 0.5 and 5 eV, but rises to 41 μm² per μm³ by 5 eV. The sphere's plasmon needs ε₁ near −3.5 and a small ε₂.", "From 3.91 eV to 4.65 eV, ε₁ is negative for one polarisation and positive for another, and that is the widest of several such stretches. But to count as hyperbolic it has to be larger in size than ε₂ in both, and no such range is 0.05 eV wide. Within that stretch it comes nearest at 4.47 eV, where ε is −2.8 + 15i across c and 3.1 + 17i along c.", "The remaining notes are on the crystal's structure and ground state.", "The crystal's relaxation began in space group C2/m with 9 atoms in the primitive cell, and ended within 0.03 Å of the higher symmetry of space group P-3m1."]}, "run_times": {"this_property": ["r²SCAN single point with independent-particle optics (9 atoms, 432 k-points, 108-point k-mesh for the optics, 120 bands, k·p interpolation between the k-points): 93 s on 4 vCPUs (AMD EPYC)."]}}